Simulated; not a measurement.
{"formula": "AgMnS2", "space_group": "P6_3/mmc", "property": "band gap", "method": {"name": "HSE06, without phonons or spin–orbit coupling", "program": "dft", "known_error": "In our tests HSE06 left no gap in two magnets that are measured to have one of about 1 eV or more."}, "notes": ["The calculation keeps the crystal's symmetry, so it could miss a gap that needs orbitals or charges to order, or atoms to pair.", "The remaining notes are on the crystal's structure and ground state.", "Without a U, r²SCAN can turn an insulating sulfide or selenide with moments into a metal, as r²SCAN did GaV₄S₈ in our tests, though most such metals had no gap in HSE06 either.", "r²SCAN can give a metal moments that are too large, or that the real one lacks, and can choose the wrong order."], "caution": "The crystal's structure or ground state is in some doubt; see the notes after the results.", "structure": {"cell": {"a": 3.55, "c": 14.707}, "sites": [["Ag", "2c", "1/3", "2/3", 0.25], ["Mn", "2a", 0, 0, 0], ["S", "4f", "1/3", "2/3", 0.0895]], "relaxed_in": "r²SCAN", "starting_structure": "a calculated one from the Alexandria database"}, "values": {"band_gap_eV": 0.0}, "ground_state": {"method": "r²SCAN", "program": "dft", "energy_above_hull_meV_per_atom": 32, "band_gap_eV": 0.0, "magnetic_order": "antiferromagnetic", "kind_of_order_is_decided_in_this_method": false}, "notes_on_the_results": {"notes": ["The remaining notes are on the crystal's structure and ground state.", "The magnetic order is undecided, since the lowest states are too close to rank with confidence.", "The Mn ions lie on a symmetry axis and, by a rough count from the net moment, may have their d level partly filled, and no run started from a Jahn–Teller distortion that alternates from ion to ion. So r²SCAN could have missed a gap that needs such a distortion, or an order of the orbitals or charges."]}, "run_times": {"this_property": ["HSE06 single point with band energies, 2 runs (8 atoms, 128 k-points, bands at 4 k-points, spin-polarised): 63 to 64 s each on 16 vCPUs (AMD EPYC).", "PBEsol+U single point, 2 runs (8 atoms, 16 k-points, spin-polarised): 5 s each on 4 vCPUs (AMD EPYC).", "PBEsol+U search for the lowest filling of the orbitals (8 atoms, 16 k-points, spin-polarised, light settings): 6 s on 4 vCPUs (AMD EPYC).", "Together these used 35 vCPU-minutes."]}}